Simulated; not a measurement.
{"formula": "Al2TiBr8", "space_group": "Pnnm", "property": "spontaneous polarisation and its reversal", "method": {"name": "the symmetry of the structure as r²SCAN+U+rVV10 (U = 1.4 eV on Ti) relaxed it, within 0.03 Å", "program": "dft", "known_error": "A shallow polar well can be lost in this method, as that of SbSI, a real ferroelectric, was in our tests."}, "notes": ["The remaining notes are on the crystal's structure and ground state.", "In our tests on five chlorides and bromides, the gap in r²SCAN with a U was up to 1.5 eV too narrow.", "r²SCAN+U+rVV10 can choose the wrong magnetic order, or give one to a crystal that really has none."], "structure": {"cell": {"a": 6.307, "b": 13.264, "c": 8.048}, "sites": [["Al", "4g", 0.3974, 0.1786, 0], ["Ti", "2a", 0, 0, 0], ["Br", "4g", 0.2323, 0.8247, 0], ["Br", "4g", 0.2803, 0.3398, 0], ["Br", "8h", 0.2376, 0.5874, 0.2747]], "relaxed_in": "r²SCAN+U+rVV10 (U = 1.4 eV on Ti)", "starting_structure": "a measured one from the Crystallography Open Database"}, "values": {"spontaneous_polarisation_μC_per_cm2": 0}, "ground_state": {"method": "r²SCAN+U+rVV10", "program": "dft", "energy_above_hull_meV_per_atom": 0, "magnetic_order": "antiferromagnetic"}, "notes_on_the_results": {"notes": ["The polar starting structure relaxes into one that isn't polar, and so has nothing to reverse.", "The remaining notes are on the crystal's structure and ground state.", "The crystal's relaxation began in space group Pnn2 with 22 atoms in the primitive cell, and ended within 0.03 Å of the higher symmetry of space group Pnnm."]}}